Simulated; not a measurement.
{"formula": "Hf5CuSb3", "space_group": "P6_3/mcm", "property": "orbital make-up of the electronic states", "method": {"name": "r²SCAN, with Löwdin's projections of the states", "program": "our DFT code", "known_error": "In our tests on 61 crystals, our DFT code and VASP agreed within 0.05 eV on a centre and 1 point on a share nine times in ten, but another choice of orbitals often changes a share by 10 to 60% of itself, and typically moves a centre by 0.1 eV, or by 0.3 for an early metal's d and 0.7 for a metal's p."}, "notes": ["Our DFT code projects the states on free atoms' orbitals, made orthogonal by Löwdin's method, and our own script averages over energy, so counts and shares are approximate.", "A shell's centre is the mean energy of the middle 80% of its filled states, over all its element's atoms, and its marks are the means around their 10% and 90% points. Its count includes its share of the bonds, so a formally empty shell has one too.", "Energies are from the Fermi level, and states are counted down to −12 eV, or −17 for Hf 5d, Sb 5s and Sb 5p. A shell may have gaps between its marks, so its centre is a mean and needn't be a level. Weight in a distant band can pull a mark far out, and the centre too.", "Densities of states are of both spins, and are converged to about 5%, except beside narrow peaks and in dips. Those at the Fermi level are averaged over about 0.1 eV, so beside a steep edge they take in its tail.", "The rest of the states lies in shells that aren't named, such as most elements' outer s, or in no orbital, as between the atoms. Most metals' empty p shells aren't projected on, so their neighbours' counts and shares take in part of that weight.", "These states are calculated without spin–orbit coupling, which would split Hf 5d and Sb 5p."], "values": {"filled_shells": {"Hf 5d": {"electrons_per_atom": 3.3, "centre_eV": -2.35, "lower_mark_eV": -6.6, "upper_mark_eV": -0.4}, "Cu 3d": {"electrons_per_atom": 9.6, "centre_eV": -3.57, "lower_mark_eV": -4.3, "upper_mark_eV": -2.5}, "Sb 5s": {"electrons_per_atom": 1.4, "centre_eV": -10.7, "lower_mark_eV": -11.8, "upper_mark_eV": -7.4}, "Sb 5p": {"electrons_per_atom": 3.5, "centre_eV": -4.13, "lower_mark_eV": -6.3, "upper_mark_eV": -2.1}}, "states_at_the_fermi_level_per_eV_per_atom": 0.42, "mean_states_per_eV_per_atom_in_ranges_from_the_fermi_level": {"−1.5 to 0 eV": 0.65, "−0.3 to 0 eV": 0.49, "0 to 0.3 eV": 0.42, "0 to 1.5 eV": 0.45}, "shares_at_the_fermi_level_percent": {"Hf 5d": 80, "Sb 5p": 5, "Cu 3d": 3, "Sb 5s": 1, "the rest": 11}, "states_at_the_fermi_level_per_eV_per_atom_of_its_element": {"Hf 5d": 0.6, "Cu 3d": 0.12, "Sb 5s": 0.01, "Sb 5p": 0.067}}, "structure": {"cell": {"a": 8.529, "c": 5.729}, "sites": [["Hf", "4d", "1/3", "2/3", 0], ["Hf", "6g", 0.2627, 0, 0.25], ["Cu", "2b", 0, 0, 0], ["Sb", "6g", 0.6136, 0, 0.25]], "relaxed_in": "r²SCAN", "starting_structure": "a calculated one from the Materials Project"}, "ground_state": {"method": "r²SCAN", "program": "our DFT code", "energy_above_hull_meV_per_atom": 0, "magnetic_order": "none"}, "notes_on_the_results": {"notes": ["Within 1.5 eV of the Fermi level the density of states, per eV and atom and averaged over about 0.1 eV, is highest (0.81) at the upper end of that range. Within 1.5 eV of the Fermi level it is lowest (0.31) at +0.75 eV."]}, "run_times": {"this_property": ["Our DFT code, r²SCAN single point with density of states (18 atoms, 150 k-points, 972-point k-mesh for the density of states): 70 s on 16 vCPUs (AMD EPYC)."]}}